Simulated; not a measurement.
{"formula": "Cs5Sb2I2", "space_group": "Cmce", "property": "Mössbauer parameters", "of": {"nucleus": "121Sb"}, "method": {"name": "r²SCAN+rVV10", "program": "dft", "known_error": "In our tests its isomer shifts missed 16 measured ones by 0.5 mm/s on average, and its quadrupole couplings missed 83 measured ones of various elements, three of them Sb's, by 10% in the median."}, "notes": ["The parameters are for atoms at rest. Velocities are for the γ ray of 37.13 keV. The coupling is eQVzz, for the ground level's tabulated quadrupole moment Q of −543 mb (Stone, IAEA, INDC(NDS)-0833, 2021).", "The hyperfine field rests on the calculated magnetic order, leaves out its orbital and dipolar parts, and isn't given as a value. At Sb in Pd₂MnSb it was 15% too large (Phys. Rev. C 13, OSTI 7362589).", "The isomer shift is against InSb, from the density at the nucleus by a straight line that is fitted to the measured shifts of 16 sites. In our tests that line put InSb itself at +0.47 mm/s, and not at zero. How well it ranks similar crystals hasn't been tested.", "Spin–orbit coupling is left out, which can move the gradients at and beside Sb and I. In our tests it moved some heavy elements' by next to nothing, and Bi's in Bi₂Se₃ by over half.", "The gradients are those of the magnetic state, whose order, uneven filling of the orbitals or slight distortion can give a site a gradient or an asymmetry that the structure's symmetry forbids.", "The remaining notes are on the crystal's structure and ground state.", "r²SCAN+rVV10 can give a metal moments that are too large, or that the real one lacks, and can choose the wrong order."], "caution": "The crystal's structure or ground state is in some doubt; see the notes after the results.", "structure": {"cell": {"a": 19.581, "b": 9.682, "c": 9.695}, "sites": [["Cs", "4a", 0, 0, 0], ["Cs", "16g", 0.1384, 0.1775, 0.3235], ["Sb", "8f", 0, 0.1018, 0.6019], ["I", "8d", 0.207, 0, 0]], "relaxed_in": "r²SCAN+rVV10", "starting_structure": "a calculated one from the Alexandria database"}, "values": {"sites": {"Sb": {"isomer_shift_mm_per_s": -0.07, "quadrupole_coupling_mm_per_s": 13.72, "Vzz_1e21_V_per_m2": -31.3, "asymmetry": 0.77, "Vzz_axis": "along a", "contact_hyperfine_field_T": null}}}, "ground_state": {"method": "r²SCAN+rVV10", "program": "dft", "energy_above_hull_meV_per_atom": 28, "magnetic_order": "ferromagnetic", "kind_of_order_is_decided_in_this_method": false}, "notes_on_the_results": {"notes": ["At Sb the calculation gives a contact hyperfine field of −4.8 T, counted as positive along the crystal's net spin moment.", "By Löwdin's projections, Sb's valence shell holds 1.64 s and 3.65 p electrons, of which the p orbital along the axis of Vzz holds 1.45 electrons, and the two across it 1.10 each on average. These counts move charge from anions to cations, so they compare only between sites with like neighbours, and to about 0.03 electron. In our tests such counts followed large changes of a gradient, but not always those of about 10%. In a few test crystals an s electron was worth about −19 mm/s of shift, and a p electron +1.", "The remaining notes are on the crystal's structure and ground state.", "The magnetic order is undecided, since the lowest states are too close to rank with confidence.", "Spin–orbit coupling takes the ground state's density of states at the Fermi level from 0.49 to 0.37 per eV per atom."]}, "run_times": {"this_property": ["r²SCAN+rVV10 single point with electric field gradients, 2 runs (18 atoms, spin-polarised): 2.5 min (96 k-points) and 4.3 min (200 k-points) on 16 vCPUs (Intel Xeon).", "r²SCAN+rVV10 single point (18 atoms, 96 k-points, spin-polarised): 2.6 min on 16 vCPUs (Intel Xeon).", "Together these used 2.5 vCPU-hours."]}}